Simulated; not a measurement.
{"formula": "La3SbN", "space_group": "Cmmm", "property": "orbital make-up of the electronic states", "method": {"name": "r²SCAN+rVV10, with Löwdin's projections of the states", "program": "our DFT code", "known_error": "In our tests on 61 crystals, our DFT code and VASP agreed within 0.05 eV on a centre and 1 point on a share nine times in ten, but another choice of orbitals often changes a share by 10 to 60% of itself, and typically moves a centre by 0.1 eV, or by 0.3 for an early metal's d and 0.7 for a metal's p."}, "notes": ["Our DFT code projects the states on free atoms' orbitals, made orthogonal by Löwdin's method, and our own script averages over energy, so counts and shares are approximate.", "A shell's centre is the mean energy of the middle 80% of its filled states, over all its element's atoms, and its marks are the means around their 10% and 90% points. Its count includes its share of the bonds, so a formally empty shell has one too.", "What a shell has below the lowest energy that is counted, as in the 2s bands of N, O and F, is left out, so its count can be short.", "Energies are from the Fermi level, and states are counted down to −12 eV, or −17 for Sb 5s. A shell may have gaps between its marks, so its centre is a mean and needn't be a level. Weight in a distant band can pull a mark far out, and the centre too.", "Densities of states are of both spins, and are converged to about 5%, except beside narrow peaks and in dips. Those at the Fermi level are averaged over about 0.1 eV, so beside a steep edge they take in its tail.", "The rest of the states lies in shells that aren't named, such as most elements' outer s, or in no orbital, as between the atoms. Most metals' empty p shells aren't projected on, so their neighbours' counts and shares take in part of that weight.", "The d shell of La is wide enough to take in part of the neighbours' states, so its weight in the filled states and at the Fermi level can be too high.", "The f shell of La is empty in the free atom, so its count is mixed in from other states, and its weight in the filled states and at the Fermi level depends much on the projection.", "These states are calculated without spin–orbit coupling, which would split Sb 5p."], "caution": "The crystal's structure or ground state is in some doubt; see the notes after the results.", "structure": {"cell": {"a": 6.96, "b": 15.076, "c": 4.972}, "sites": [["La", "4e", 0.25, 0.25, 0], ["La", "4g", 0.252, 0, 0], ["La", "4j", 0, 0.1384, 0.5], ["Sb", "4j", 0, 0.3639, 0.5], ["N", "4i", 0, 0.1126, 0]], "relaxed_in": "r²SCAN+rVV10", "starting_structure": "a calculated one from the Alexandria database"}, "values": {"filled_shells": {"La 5d": {"electrons_per_atom": 2.0, "centre_eV": -2.17, "lower_mark_eV": -4.9, "upper_mark_eV": -0.2}, "La 4f": {"electrons_per_atom": 0.2, "centre_eV": -2.07, "lower_mark_eV": -3.9, "upper_mark_eV": -0.2}, "Sb 5s": {"electrons_per_atom": 1.5, "centre_eV": -9.49, "lower_mark_eV": -9.7, "upper_mark_eV": -9.0}, "Sb 5p": {"electrons_per_atom": 3.6, "centre_eV": -2.8, "lower_mark_eV": -3.7, "upper_mark_eV": -1.9}, "N 2p": {"electrons_per_atom": 3.8, "centre_eV": -3.39, "lower_mark_eV": -4.2, "upper_mark_eV": -2.5}}, "states_at_the_fermi_level_per_eV_per_atom": 0.6, "mean_states_per_eV_per_atom_in_ranges_from_the_fermi_level": {"−1.5 to 0 eV": 0.4, "−0.3 to 0 eV": 0.62, "0 to 0.3 eV": 0.64, "0 to 1.5 eV": 1.04}, "shares_at_the_fermi_level_percent": {"La 5d": 76, "La 4f": 11, "Sb 5p": 5, "N 2p": 2, "the rest": 6}, "states_at_the_fermi_level_per_eV_per_atom_of_its_element": {"La 5d": 0.77, "La 4f": 0.11, "Sb 5s": 0.008, "Sb 5p": 0.14, "N 2p": 0.049}}, "ground_state": {"method": "r²SCAN+rVV10", "program": "our DFT code", "energy_above_hull_meV_per_atom": 45, "magnetic_order": "antiferromagnetic"}, "notes_on_the_results": {"notes": ["Within 1.5 eV of the Fermi level the density of states, per eV and atom and averaged over about 0.1 eV, is highest (1.39) at the upper end of that range. Within 1.5 eV of the Fermi level it is lowest (0.006) at the lower end of that range.", "The remaining notes are on the crystal's structure and ground state.", "Another structure of this formula, one from OQMD in space group P6_3/mmc, lies 25 meV per atom below the crystal.", "Only some starts reach its moments, and DFT often gives such a metal moments that the real one lacks, so this one's may not be real."]}, "run_times": {"this_property": ["Our DFT code, r²SCAN+rVV10 single point with density of states (20 atoms, 105 k-points, 624-point k-mesh for the density of states, spin-polarised): 6.3 min on 16 vCPUs (Intel Xeon)."]}}